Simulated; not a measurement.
{"formula": "Ni3V2O8", "space_group": "Cmce", "property": "the elastic constants, and the bulk, shear and Young's moduli", "method": {"name": "small strains, starting from the crystal as relaxed in LAK", "program": "VASP 6.6.1", "run_in": "LAK", "as_run": ["VASP strained the relaxed crystal, in LAK."], "in_general": "The cell is strained slightly along each independent direction, its atoms are relaxed, and the elastic constants are read from the stresses, in the ground state's own method and magnetic order. The moduli are Hill's means for a dense polycrystal at 0 K. They say how a perfect crystal gives at first, and nothing of when it yields or breaks. Our DFT code, VASP or ABINIT gives the forces and stresses, and our own scripts fit the constants to them. Outside our DFT code they also relax the atoms, and they correct VASP's stress for its cutoff."}, "notes": ["VASP strained the relaxed crystal, in LAK."], "values": {"bulk_modulus_in_GPa": 140, "shear_modulus_in_GPa": 69, "Young's_modulus_in_GPa": 177}, "structure": {"cell": {"a": 5.976, "b": 11.477, "c": 8.284}, "sites": [["Ni", "4a", 0, 0, 0], ["Ni", "8e", 0.25, 0.1316, 0.25], ["V", "8f", 0, 0.1237, 0.6188], ["O", "8f", 0, -0.0001, 0.2456], ["O", "8f", 0, 0.2488, 0.2289], ["O", "16g", 0.2328, 0.1183, 0.4991]], "relaxed_in": "LAK", "starting_structure": "a measured one from the Crystallography Open Database"}, "notes_on_the_results": {"notes": ["Elastic constants in GPa (atoms relaxed under strains of about 1%, x along a and y in the plane of a and b, averaged over magnetic domains): C₁₁ = 223, C₁₂ = 94.1, C₁₃ = 90.6, C₂₂ = 245, C₂₃ = 94.5, C₃₃ = 234, C₄₄ = 61.9, C₅₅ = 73.1, C₆₆ = 67.7.", "A polycrystal, by Hill's mean: bulk modulus 140 GPa, shear modulus 68.6 GPa, Young's modulus 177 GPa, Poisson's ratio 0.29."]}, "run_times": {"this_calculation": ["The learned potential PET-OMat, finite-difference Hessian to precondition DFT's relaxation, 9 runs (26 atoms): 11 to 17 s each on 4 vCPUs (Intel Xeon), summing to 2.1 min.", "VASP, LAK relaxation in a fixed cell for the elastic constants, 9 runs (26 atoms, 72 k-points, spin-polarised): from 38 min (6 steps) to 4.3 h (12 steps) on 32 vCPUs, summing to 15 h.", "Together these used 465 vCPU-hours."]}}